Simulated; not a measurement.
{"formula": "BaLa2O4", "space_group": "Pnma", "property": "point defect", "of": {"defect": "Mg on La's site", "site": ["La", "4c", 0.0733, 0.25, 0.8851]}, "method": {"name": "r²SCAN supercell at one k-point, searched from several starting structures in PBEsol, corrected for its size, and set against HSE06's band edges", "program": "VASP 6.6.1, with our DFT code for the band edges and the permittivity, and pydefect 0.10.1 for the correction", "known_error": "Twenty-four acceptors' levels were 0.26 eV from measured ones on average, and mostly too deep; formation energies were 0.5 eV off for Schottky and Frenkel pairs, nearly all in halides, and a like calculation of neutral oxygen vacancies was 0.8 eV off."}, "notes": ["The remaining notes are on the crystal's structure and ground state.", "The gap in r²SCAN is typically 20 to 30% too narrow, by our tests."], "caution": "Some of these results are doubtful; see the notes after them.", "values": {"host_band_gap_eV": 4.55, "stable_charges": [1, -1], "further_charges_may_be_stable": true, "transition_levels": [{"charges": "+1/-1", "above_valence_band_eV": 0.88, "below_conduction_band_eV": 3.67}], "formation_energy_with_fermi_level_at_valence_band_top_eV": {"+1": 1.56, "-1": 3.32}, "formation_energy_with_fermi_level_in_mid_gap_eV": 1.04, "growth_for_these_energies": {"favours_the_defect": "most", "chemical_potentials_from_elements_at_0_K_eV": {"Mg": -4.85, "La": -7.6}, "in_equilibrium_with": ["O₂ gas at 1000 K and 1 bar", "solid BaO from the Materials Project", "solid MgO from the Materials Project"]}}, "structure": {"cell": {"a": 10.715, "b": 3.703, "c": 12.652}, "sites": [["Ba", "4c", 0.2508, 0.25, 0.1456], ["La", "4c", 0.0733, 0.25, 0.8851], ["La", "4c", 0.0844, 0.25, 0.3886], ["O", "4c", 0.0684, 0.25, 0.5778], ["O", "4c", 0.2852, 0.25, 0.8219], ["O", "4c", 0.3726, 0.25, 0.5164], ["O", "4c", 0.4915, 0.25, 0.2837]], "relaxed_in": "r²SCAN", "starting_structure": "a calculated one from the Materials Project"}, "ground_state": {"method": "r²SCAN", "program": "our DFT code", "energy_above_hull_meV_per_atom": 0, "magnetic_order": "none"}, "notes_on_the_results": {"notes": ["Charges from +3 to −1 were calculated, in a supercell of 84 atoms whose images lie 10.7 Å apart. There, at one mean-value k-point, away from Γ, VASP relaxed 14 defect structures with PBEsol, and then, with r²SCAN, the best at each charge that the defect held. A relaxation stops, often at its first step in the second functional, once it is predicted to gain under 4 meV more in the first or 8 meV in the second, and that gain is counted. One that runs out of steps may have up to 50 meV left. The size correction (after Kumagai and Oba) uses a static permittivity of 24 to 32 by axis. Of two sites it is on the one that is lowest at a charge of −1, by 0.22 eV in PBEsol. Its other charges were started only there, and on another site its levels may differ.", "Aligned by the mean electrostatic potential, HSE06's valence-band top lies 0.72 eV below r²SCAN's, and its conduction-band bottom 0.25 eV above r²SCAN's, whose gap is 3.58 eV with the supercell's settings. Unless it is said below, a deep level stays put while those edges move, so its depth changes by that edge's shift.", "The level (+1/−1) takes more than one electron at once, but there the charge 0 lies 0.08 eV higher with its hole self-trapped (and its self-interaction taken out), so near that a negative U isn't shown.", "At a charge of −1, it has 4 O at 2.03 to 2.23 Å, where La had 6 O at 2.36 to 2.55 Å (of which 2 O are now 3.05 Å away), and lies 0.3 Å off the site. At a charge of +1, it has 5 O at 2.00 to 2.13 Å, where La had 6 O at 2.36 to 2.55 Å (of which 1 O is now 3.21 Å away), and lies 0.5 Å off the site, and 2 O atoms have moved 0.9 to 1.1 Å towards the defect's site.", "The following capture's numbers are only for information, and aren't settled, since one of its two states is never stable. At a charge of 0 the defect can capture an electron from the conduction-band bottom, which frees 3.75 eV. The atoms then move, by 3.4 amu^½ Å in mass-weighted distance, and give 1.17 eV to phonons, so the emission peaks at 2.57 eV. Of that relaxation, 0.32 eV is the correction for the cell's size, mostly for the ions' polarisation beyond it. The motion and its forces are only those within the cell. By the forces that set off that motion, the phonons' mean energy is 44 meV, and so the Huang–Rhys factor is 27. That makes the band 0.53 eV wide at half its height in the cold, and 0.64 eV at 300 K. The two states' parabolas cross 1.4 eV up, which is the classical barrier to capture without light. Any error in HSE06's gap passes into these energies. This capture is at the level (0/−1), 0.80 eV above the valence-band top and 3.75 eV below the conduction-band bottom. That isn't among the levels above, since the state at a charge of 0 misses being stable by 0.08 eV where it comes nearest. In that state the hole traps itself. It is shared by two O, which close from 3.20 to 2.68 Å and hold 52% and 33% of its orbital.", "Much of the conduction-band bottom lies on La, whose 4f levels r²SCAN misplaces, so the defect's levels are less sure than usual.", "These further numbers aren't settled. A state at a charge of +2 isn't counted, since this method can't put a further, loosely held hole on the same footing as the trapped first one. If it is counted, then by r²SCAN's own states, at +2, +1 and −1, without the trapped one, (+2/+1) lies 0.66 eV above the valence-band top.", "With the Fermi level at the valence-band top, the formation energy is 2.52 eV at a charge of 0. By these runs that charge is never stable.", "O₂ is taken as no richer than at 1000 K and 1 bar, and all else is at 0 K. With the Fermi level less than 1.23 eV below the conduction-band bottom its energy is below zero, so it would form until it had pushed the Fermi level back.", "Places off the site weren't searched at a charge of −1, and so small an ion may lie lower at one. This Mg has no valence electron left to give once the defect's charge is −1, so at +1 the further holes are on the host's atoms, some of which may have formed a new bond. Only the nearest neighbours are listed, so longer bonds may be left out. HSE06 often makes so wide a gap too narrow, by a few tenths of an eV or, in the widest, by over 2 eV, so levels may lie further from one edge or both than is given, and one just inside the true gap may be missed. The edges' error also passes into the formation energies of charged states, and of those with a shallow or localised carrier.", "The remaining notes are on the crystal's structure and ground state.", "Learned potentials relaxed some other structures of this formula and put them higher, and DFT didn't calculate them, so one may still be lower."]}, "run_times": {"this_property": ["Our DFT code, r²SCAN single point (28 atoms, 20 k-points): 31 s on 4 vCPUs (AMD EPYC).", "Our DFT code, HSE06 single point with band energies (28 atoms, 12 k-points, bands at 2 k-points): 4.3 min on 16 vCPUs (AMD EPYC).", "Our DFT code, r²SCAN single point with band energies (28 atoms, 48 k-points, bands at 4 k-points): 13 s on 16 vCPUs (AMD EPYC).", "Our DFT code, r²SCAN DFPT Γ-point phonons, permittivity and Born charges with their ground state (28 atoms, 20 k-points, further k-points of its own for the field's response): 88 s on 16 vCPUs (AMD EPYC).", "pydefect, finite-size charge corrections, 22 runs: 2 to 7 s each on 4 vCPUs, summing to 68 s.", "Its runs, timed or not, include those on the perfect crystal, and any on an element, but not those behind its hull of competing phases."]}}